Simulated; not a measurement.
{"formula": "La2Pt8Sn", "space_group": "Amm2", "property": "optical response and colour of a metal", "method": {"name": "r²SCAN", "program": "dft", "known_error": "In our tests on 21 metals, its reflectance near 633 nm missed the measured one by 4 percentage points in the median, but by 19 to 28 in copper, TiN and AuAl₂, and in an earlier test by 38 in VN."}, "notes": ["The spectrum is that of independent particles, without local fields or spin–orbit coupling. The free electrons' damping isn't calculated, but taken as 0.1 eV. The transitions between bands are smeared by 0.1 eV, and their lifetimes, which would smooth peaks and dips, are left out.", "A reflectance is a flat surface's at normal incidence, and the colour is that of its mirror reflection in daylight. They and ε are means over polarisations. The film is free-standing and has that mean ε, and the sunlight is AM1.5G. The sphere is far smaller than the wavelength, and a value for a range is a mean over photon energy.", "r²SCAN misplaces the f levels of La, so the transitions from or to them are unreliable.", "The lowest plasmon is taken as the first energy at which ε₁ rises through zero with an ε₂ under 2, or under 5 if that zero is sharp. The strongest peak of energy loss can lie far higher. Over 8 eV ε₁ often grazes zero, so the plasmon can be many eV wide, and another zero could have counted. Its energy hasn't been tested against measurement."], "structure": {"cell": {"a": 4.326, "b": 18.047, "c": 5.606}, "sites": [["La", "4d", 0, 0.128, 0], ["Pt", "2a", 0, 0, 0.4412], ["Pt", "2b", 0.5, 0, 0.149], ["Pt", "4d", 0, 0.2039, 0.4844], ["Pt", "4e", 0.5, 0.1182, 0.455], ["Pt", "4e", 0.5, 0.2534, 0.2332], ["Sn", "2b", 0.5, 0, 0.7089]], "relaxed_in": "r²SCAN", "starting_structure": "a guess, made by putting other elements into a known structure and scaling its cell"}, "values": {"unscreened_plasma_energy_of_free_electrons_eV": 3.56, "least_unscreened_plasma_energy_over_polarisations_eV": 2.83, "polarisation_of_plasmon_and_onset": "along a", "lowest_plasmon_eV": 11.96, "interband_onset_eV": null, "reflectance_percent": {"450 nm": 51, "550 nm": 56, "633 nm": 60, "650 nm": 60}, "permittivity_at_633_nm": {"ε1": -4.3, "ε2": 21}, "interband_ε2": {"0.5 eV": 55, "0.75 eV": 54, "1 eV": 42, "1.25 eV": 39, "1.5 eV": 34, "2 eV": 20, "3 eV": 13, "5 eV": 6.9}, "plasmonic_quality_−ε1/ε2_at_633_nm": 0.21, "colour_CIELAB": {"L*": 80, "a*": 1, "b*": 5, "C*": 5}, "sunlight_absorbed_by_an_opaque_piece_percent": 39, "daylight_through_a_10_nm_film_percent": 24, "width_of_hyperbolic_range_eV": 0.0, "absorption_of_a_small_sphere_in_water_um2_per_um3": {"400 to 700 nm": 16, "700 to 1350 nm": 4.0}, "mean_interband_ε2_from_800_to_2500_nm": 44}, "ground_state": {"method": "r²SCAN", "program": "dft", "energy_above_hull_meV_per_atom": 27, "magnetic_order": "none"}, "notes_on_the_results": {"notes": ["The free electrons' plasma energy is 3.56 eV (4.4 along a, 2.8 along b and 3.3 along c). The plasmon is given for light polarised along a, where the crystal conducts best. That polarisation's ε₁ first rises through zero at 6.55 eV, but with an ε₂ of 4.3 that is too damped to count as a plasmon. With such a loss a zero counts only if its width is under a fifth of its energy, and this one's width is 4.83 eV. The lowest zero that is sharp, or has little loss, is the plasmon at 11.96 eV.", "For light polarised along a, the ε₂ of the transitions between bands is already over 1 at 0.3 eV, the lowest energy that is looked at, so no onset is given. A clear window, in which it stays under 1 just above the plasmon, is looked for only where the plasmon lies under 5 eV.", "At 633 nm, by axis, ε is −9.5 + 18i along a, −6.0 + 22i along b and 2.6 + 22i along c. Depending on the polarisation, it reflects 64% along a, 61% along b and 54% along c, a contrast of 11 points by the unrounded values.", "The absorption of a small sphere of it in water has no strong, clear peak between 0.5 and 5 eV, but rises to 73 μm² per μm³ by 5 eV. The sphere's plasmon needs ε₁ near −3.5 and a small ε₂.", "From 0.44 eV to 1.57 eV, ε₁ is negative for one polarisation and positive for another, and that is the widest of several such stretches. But to count as hyperbolic it has to be larger in size than ε₂ in both, and no such range is 0.05 eV wide. Within that stretch it comes nearest at 0.60 eV, where ε is −24 + 66i along a, 19 + 65i along b and −2.1 + 52i along c."]}, "run_times": {"this_property": ["r²SCAN single point with independent-particle optics (11 atoms, 270 k-points, 135-point k-mesh for the optics, 220 bands, k·p interpolation between the k-points): 3.8 min on 4 vCPUs (AMD EPYC)."]}}